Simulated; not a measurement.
{"formula": "Sr2Mg6Ge3", "space_group": "P-62m", "property": "Bader charges", "method": {"name": "r²SCAN, with Bader's analysis of the density", "program": "our DFT code", "known_error": "In our tests on over 100 crystals, our DFT code's and VASP's mean charges of an element differed by 0.01 e in the median, and by about 0.3 e at most, in perchlorates, where our DFT code's match a calculation with all the electrons."}, "notes": ["Sites are numbered by element in the order of the structure's list, and are given only where an element's atoms differ by 0.05 e or more.", "A Bader charge is not an oxidation state: in a salt it's usually smaller, and in an alloy it also counts how the atoms share the space.", "Our own script averages the atoms' charges, and gives any maximum of the density on a bond between two like atoms of a non-metal or metalloid to those atoms.", "Electrons between the atoms, as in an electride, count as an atom's unless the density has a maximum there."], "structure": {"cell": {"a": 8.333, "c": 4.543}, "sites": [["Sr", "2c", "1/3", "2/3", 0], ["Mg", "3f", 0.2052, 0, 0], ["Mg", "3g", 0.7031, 0, 0.5], ["Ge", "3g", 0.3727, 0, 0.5]], "relaxed_in": "r²SCAN", "starting_structure": "a calculated one from the Alexandria database"}, "values": {"mean_charges_e": {"Sr": 1.36, "Mg": 1.25, "Ge": -2.95}, "charges_of_unlike_sites_e": {"Mg1": 1.12, "Mg2": 1.38}, "mean_basin_volumes_Å3": {"Sr": 21.4, "Mg": 10.5, "Ge": 50.4}, "electrons_outside_the_atoms_per_formula_unit": 1.4}, "ground_state": {"method": "r²SCAN", "program": "our DFT code", "energy_above_hull_meV_per_atom": 61, "magnetic_order": "none"}, "notes_on_the_results": {"notes": ["The density has maxima away from the nuclei, whose 1.40 electrons per formula unit belong to no atom.", "The basins leave out 6% of the cell, where the density is under 0.001 electrons per bohr³ or belongs to no atom."]}, "run_times": {"this_property": ["Our DFT code, r²SCAN single point with Bader charges (11 atoms, 396 k-points): 42 s on 4 vCPUs (AMD EPYC)."]}}